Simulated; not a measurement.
{"formula": "CsTlHgSe2", "space_group": "P2/c", "property": "relaxed structure and formation energy", "method": {"name": "r²SCAN+rVV10", "program": "our DFT code"}, "notes": ["A learned potential took the relaxation's first steps, and DFT finished it. No distortion of lower symmetry was looked for, except any that an order of spins or orbitals brings, so the crystal may be unstable against one.", "The values with spin–orbit coupling rest on a further run, with no atom moved. All the others leave it out. In our tests on six compounds, our DFT code and VASP differed by 0.01 eV per atom on average in the coupling's effect on the formation energy.", "The hull is built from a list of measured and predicted phases of these elements, in the same method. Most of those were relaxed by a learned potential and then loosely by DFT, which in a few left the potential's cell as it was.", "Without spin–orbit coupling, which lowers free atoms of Tl, Pb, Bi and Po, the cohesive energy is too high.", "Our list of phases has no other structure of this formula, so none was compared.", "The gap in r²SCAN+rVV10 is typically 20 to 30% too narrow, by our tests."], "caution": "Some of these results are doubtful; see the notes after them.", "values": {"formation_energy_eV_per_atom": -0.688, "energy_above_hull_meV_per_atom": 40, "cohesive_energy_eV_per_atom": 2.54, "band_gap_eV": 1.48, "gap_is_direct": true, "least_direct_gap_eV": 1.48, "density_g_per_cm3": 6.85, "volume_Å3_per_atom": 33.75, "magnetic_order": "none", "formation_energy_with_spin_orbit_eV_per_atom": -0.677, "band_gap_with_spin_orbit_eV": 1.42, "least_direct_gap_with_spin_orbit_eV": 1.42, "dimensions_of_bonding": 3, "is_polar": false, "nearest_neighbours_Å": {"Hg–Se": 2.49, "Tl–Se": 2.96, "Cs–Se": 3.6}, "neighbours": {"Cs": "8 Se at 3.60 to 4.07 Å [distorted CsSe₈ cube]", "Tl": "4 Se (2 at 2.96 and 2 at 3.52 Å, the nearest two 91° apart), 2 Hg at 3.36 Å and 2 Tl at 3.55 Å", "Hg": "2 Se at 2.49 Å (180° apart) and 2 Tl at 3.36 Å [2 more Se at 3.57 Å]", "Se": "1 Hg at 2.49 Å, 2 Tl at 2.96 and 3.52 Å and 4 Cs at 3.60 to 4.07 Å"}, "shortest_distances_of_other_pairs_Å": {"Hg–Hg": 3.5}, "lowest_mixture_of_other_formulas": [{"formula": "Cs2Hg3Se4", "space_group": "Ibam", "share_of_atoms": 0.45, "formation_energy_eV_per_atom": -0.754, "structure_is_from": "the Materials Project"}, {"formula": "Tl2Se", "space_group": "P3", "share_of_atoms": 0.3, "formation_energy_eV_per_atom": -0.424, "structure_is_by_analogy": true}, {"formula": "Cs2HgSe2", "space_group": "Pbam", "share_of_atoms": 0.25, "formation_energy_eV_per_atom": -1.046}], "energy_above_that_mixture_meV_per_atom": 40}, "structure": {"cell": {"a": 7.821, "b": 6.32, "c": 6.996, "beta": 102.63}, "sites": [["Cs", "2e", 0, 0.237, 0.25], ["Tl", "2f", 0.5, 0.0468, 0.25], ["Hg", "2b", 0.5, 0.5, 0], ["Se", "4g", 0.2506, 0.2807, 0.8229]], "relaxed_in": "r²SCAN+rVV10", "before_relaxation": {"source": "a calculated one from the Alexandria database", "space_group": "P2/c", "cell": {"a": 7.877, "b": 6.059, "c": 8.656, "beta": 93.78}, "sites": [["Cs", "2e", 0, 0.2663, 0.25], ["Tl", "2f", 0.5, 0.0474, 0.25], ["Hg", "2b", 0.5, 0.5, 0], ["Se", "4g", 0.2593, 0.2632, 0.9008]]}}, "notes_on_the_results": {"notes": ["The crystal's relaxation moved far from the starting structure.", "Through its 4 Se, Tl shares edges with 2 Tl. That count leaves out Cs and Hg.", "The formation energy is relative to bcc Cs, hcp Tl, solid Hg and trigonal Se.", "No moments survive from a start with parallel spins.", "The band gap is direct, at the zone-boundary point k = (0.5, 0, 0). The valence bands are as high at a point near k = (0.5, 0.25, 0), to within 0.01 eV. Here k is in the reciprocal axes of the conventional cell."], "on_the_method": {"known_error": "On compounds with a large volume per atom in our tests, it missed measured formation enthalpies by 0.06 eV per atom and volumes by 1.7% on average. Its competing phases and elements may have used any of our builds. Put on one zero, their energies agreed within 0.13 meV per atom in nine of ten, but about one magnetic run in fifty ended in another state."}}, "run_times": {"relaxation_and_ground_state": ["The learned potential PET-MAD, first guess at the structure, which DFT may not use (10 atoms): 14 s on 4 vCPUs (AMD EPYC).", "Our DFT code, r²SCAN+rVV10 single point, 2 runs (10 atoms, 24 k-points): 9 s and 29 s (spin-polarised) on 4 vCPUs (Intel Xeon).", "Our DFT code, r²SCAN+rVV10 single point (10 atoms, 120 k-points): 14 s on 16 vCPUs (Intel Xeon).", "Our DFT code, r²SCAN+rVV10 relaxation, 2 runs (10 atoms): 14 s (30 k-points, 6 steps) and 24 s (24 k-points, 11 steps) on 16 vCPUs (Intel Xeon).", "Our DFT code, r²SCAN+rVV10 single point with band energies (10 atoms, 30 k-points, bands at 76 k-points): 14 s on 16 vCPUs (Intel Xeon).", "Our DFT code, r²SCAN+rVV10 single point with band energies, 2 runs (10 atoms, 30 k-points): 14 s (bands at 19 k-points) and 14 s (bands at 8 k-points) on 4 vCPUs (Intel Xeon).", "Our DFT code, r²SCAN+rVV10+SOC single point with band energies (10 atoms, 24 k-points, bands at 12 k-points): 19 s on 16 vCPUs (Intel Xeon).", "Together these used 28 vCPU-minutes."]}}